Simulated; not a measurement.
{"formula": "Rb3AuSn4", "space_group": "Pmmn", "property": "electric field gradients and quadrupole couplings", "method": {"name": "r²SCAN", "program": "dft", "known_error": "These runs use's own PAW data, which differ from the ground state's."}, "notes": ["The gradients are for atoms at rest. Vzz is the tensor's principal value of largest size. A coupling is the size of eQVzz/h, for the isotope's tabulated quadrupole moment Q (Stone, IAEA, INDC(NDS)-0833, 2021). A site's number counts its element's sites in the structure's order.", "Spin–orbit coupling is left out, which can move the gradients at and beside Au and Sn. In our tests it moved some heavy elements' by next to nothing, and Bi's in Bi₂Se₃ by over half.", "The remaining notes are on the crystal's structure and ground state.", "In an intermetallic compound, boride, carbide or silicide of a transition metal, the gap in r²SCAN can be too wide as well as too narrow."], "structure": {"origin_choice": 2, "cell": {"a": 7.263, "b": 13.219, "c": 6.625}, "sites": [["Rb", "2a", 0.25, 0.25, 0.0577], ["Rb", "4e", 0.25, 0.0075, 0.669], ["Au", "2b", 0.25, 0.75, 0.8137], ["Sn", "4e", 0.25, 0.6328, 0.1658], ["Sn", "4f", 0.5358, 0.25, 0.5394]], "relaxed_in": "r²SCAN", "starting_structure": "a calculated one from the Materials Project"}, "values": {"sites": {"Rb1": {"Vzz_1e21_V_per_m2": 6.17, "asymmetry": 0.66, "isotope": "87Rb", "quadrupole_coupling_size_MHz": 19.9, "highest_NQR_line_MHz": 10.7}, "Rb2": {"Vzz_1e21_V_per_m2": -3.61, "asymmetry": 0.32, "isotope": "87Rb", "quadrupole_coupling_size_MHz": 11.6, "highest_NQR_line_MHz": 5.92}, "Au": {"Vzz_1e21_V_per_m2": -40.6, "asymmetry": 0.15, "Vzz_axis": "along c", "isotope": "197Au", "quadrupole_coupling_size_MHz": 537, "highest_NQR_line_MHz": 270}, "Sn1": {"Vzz_1e21_V_per_m2": 6.57, "asymmetry": 0.56}, "Sn2": {"Vzz_1e21_V_per_m2": 7.17, "asymmetry": 0.06}}}, "ground_state": {"method": "r²SCAN", "program": "dft", "energy_above_hull_meV_per_atom": 0, "magnetic_order": "none"}, "notes_on_the_results": {"notes": ["By Löwdin's projections in the DFT code, Au's d orbitals hold 9.74 electrons, and dxy + dx²−y² − (dxz + dyz)/2 − dz² is +0.11, with z along the axis of Vzz. These counts move charge from anions to cations, so they compare only between sites with like neighbours, and to about 0.03 electron. A positive imbalance makes Vzz more positive, but uneven p orbitals, which aren't counted, often outweigh it.", "The gradient at Au is less sure than the known error says. Those of linear gold(I) were 11 to 38% too small, and those of square-planar gold(III) up to 1.9 mm/s off, most of all where the measured one is near zero."]}, "run_times": {"this_property": ["r²SCAN single point with electric field gradients (16 atoms, 64 k-points): 63 s on 4 vCPUs (Intel Xeon).", "r²SCAN single point (16 atoms, 64 k-points): 70 s on 4 vCPUs (AMD EPYC).", "Together these used 8.9 vCPU-minutes."]}}